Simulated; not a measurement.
{"formula": "In2TeO6", "space_group": "P321", "property": "band gap", "method": {"name": "HSE06, without phonons or spin–orbit coupling, but for the values that name the coupling", "program": "dft", "known_error": "In our tests on 31 oxides and halides of Zn, Cd, Ga, In, Ge, Sn or Sb, HSE06's gap was nearly always narrower than the measured one, by 0.55 eV on average."}, "notes": ["The change that spin–orbit coupling makes to the gap is from HSE06 made self-consistent with it."], "structure": {"cell": {"a": 8.924, "c": 4.844}, "sites": [["In", "3e", 0.3698, 0, 0], ["In", "3f", 0.7064, 0, 0.5], ["Te", "1a", 0, 0, 0], ["Te", "2d", "1/3", "2/3", 0.4912], ["O", "6g", 0.0864, 0.2058, 0.2195], ["O", "6g", 0.1285, 0.5887, 0.2675], ["O", "6g", 0.2207, 0.46, 0.7148]], "relaxed_in": "r²SCAN", "starting_structure": "a calculated one from the Materials Project"}, "values": {"band_gap_eV": 3.09, "gap_type": "direct", "valence_top_at": "Γ", "conduction_bottom_at": "Γ", "least_direct_gap_eV": 3.09, "band_gap_with_spin_orbit_eV": 3.09, "least_direct_gap_with_spin_orbit_eV": 3.09}, "ground_state": {"method": "r²SCAN", "program": "dft", "energy_above_hull_meV_per_atom": 0, "band_gap_eV": 2.05, "band_gap_with_spin_orbit_eV": 2.05, "magnetic_order": "none"}, "notes_on_the_results": {"notes": ["The remaining notes are on the crystal's structure and ground state.", "An estimate puts this formula's other structure higher. It rests on a stored DFT result in the DFT code's r²SCAN+rVV10, shifted by a fit to the scale of the DFT code's r²SCAN. Only the shift depends on a structure that a learned potential relaxed."]}, "run_times": {"this_property": ["HSE06 single point with band energies, 2 runs (27 atoms, bands at 1 k-point): 53 s (16 k-points) and 1.9 min (36 k-points) on 16 vCPUs (AMD EPYC).", "HSE06+SOC single point with band energies (27 atoms, 16 k-points, bands at 1 k-point): 4.9 min on 32 vCPUs (AMD EPYC).", "Together these used 3.4 vCPU-hours."]}}